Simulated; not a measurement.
{"material": "amorphous Si₈₅B₁₅ oxide", "family": "silicate glasses and oxynitrides", "design": {"base": "Si", "second": "B", "second_percent": 15, "third": null, "third_percent": 0, "fourth": null, "fourth_percent": 0, "nitrogen": 0}, "nominal_atomic_percent": {"B": 5.13, "O": 65.81, "Si": 29.06}, "method": "One cell of this glass, which learned potentials quenched from the melt and DFT then relaxed. One cell's values scatter about the glass's. Springs kept the hot anions from pairing. So fast a quench leaves more disorder than a real glass has, and the composition may really crystallise or unmix. VASP then calculated the cells in r²SCAN+rVV10 at one k-point, without spin. A cell counts as relaxed if no force is over 0.15 eV/Å. A learned potential proposes how the ions follow a strain or a field, and directions in which it slides are pinned. That can leave one cell's modulus a fifth too high. The moduli are Voigt's averages, an upper bound. Neighbours are counted within 1.32 times the cation's usual distance to its three nearest anions, and their means are over the cations. The mean bond length averages each kind of bond's median. The formation energy is from the elements' crystals and molecules, whose runs had their own cutoff and k-meshes, with no correction. The electrons' responses are plain r²SCAN's. The spectrum is of independent electrons on a finer mesh, with the empty bands raised by HSE06's shift. Tauc's line is fitted where α is 30,000 to 200,000 per cm, and no gap is given where it ends well below the cells' lowest transitions. The index is at 633 nm, from ε∞ in a finite field, with that spectrum's dispersion.", "check_against_measurements": {"summary": "Against measurements on dense films and bulk glasses of oxides and oxynitrides, this method's mean error, and its root-mean-square error in a change, were: density 1% low and 5% (45 cases); Young's modulus 18% low and 21% (29 cases); index 1% high and 3% (34 cases); dielectric constant κ 3% low and 37% (76 cases); Tauc gap 13% low and 23% (31 cases, and 1 with no value). Over amorphous materials of all sorts, they were 1% high and 2% for 50 bond lengths, and 1% high and 13% for 53 coordination numbers. No formation energy or thermal conductivity was compared.", "properties": {"density": {"bar": "met", "least_change_taken_as_resolved": "12%"}, "Young's modulus": {"bar": "missed, with an error in a change of 21% (23% among films), against a bar of 11% and 64% for predicting no change", "least_change_taken_as_resolved": "26%"}, "refractive index": {"bar": "missed, with an error in a change of 4.1% among films, against a bar of 3.5% and 19% for predicting no change", "least_change_taken_as_resolved": "7%"}, "dielectric constant κ": {"bar": "missed, with an error in a change of 37% (45% among films), against a bar of 15% and 90% for predicting no change", "least_change_taken_as_resolved": "57%"}, "Tauc gap": {"bar": "missed, with an error in a change of 23%, against a bar of 9% and 39% for predicting no change", "least_change_taken_as_resolved": "26%"}, "mean bond length": {"bar": "missed, with an error in a change of 2.7% among films, against a bar of 2% and 22% for predicting no change", "least_change_taken_as_resolved": "4%"}, "mean coordination number": {"bar": "missed, with an error in a change of 13% (15% among films), against a bar of 10% and 69% for predicting no change", "least_change_taken_as_resolved": "17%"}}}, "atoms_in_the_cell": {"B": 4, "O": 64, "Si": 29}, "density_g_per_cm3": 2.092, "youngs_modulus_gpa": 55.582, "mean_coordination": 3.879, "mean_bond_length_angstrom": 1.597, "formation_energy_ev_per_atom": -2.938, "bulk_modulus_gpa": 33.443, "shear_modulus_gpa": 22.723, "failures": [], "structure_from_the_learned_potential": {"cubic_cell_side_angstrom": 11.435, "positions_angstrom": {"B": [[1.144, 9.333, 6.018], [11.229, 7.162, 6.293], [9.613, 3.39, 5.89], [0.388, 6.881, 8.712]], "O": [[10.177, 1.229, 10.528], [9.064, 10.716, 2.178], [5.502, 4.658, 2.15], [10.951, 2.218, 8.133], [3.21, 6.461, 5.047], [5.59, 0.172, 8.41], [5.024, 0.098, 3.589], [2.789, 1.612, 10.674], [1.611, 3.72, 8.422], [1.005, 5.751, 3.824], [2.732, 1.375, 4.082], [3.358, 10.738, 9.536], [7.261, 2.016, 7.522], [8.854, 4.049, 6.823], [5.369, 1.064, 5.959], [8.495, 8.387, 1.357], [0.234, 8.186, 9.118], [10.224, 4.885, 2.774], [10.126, 6.808, 5.592], [7.956, 8.383, 5.867], [9.695, 8.834, 3.951], [10.023, 11.346, 4.55], [10.551, 4.119, 5.214], [5.993, 7.21, 1.631], [7.761, 4.173, 3.355], [4.392, 5.118, 6.93], [5.164, 0.58, 10.988], [0.193, 10.161, 2.852], [8.214, 5.846, 1.283], [0.797, 5.985, 9.632], [11.222, 3.638, 10.324], [1.739, 10.044, 5.033], [8.335, 6.628, 3.787], [10.519, 10.628, 8.992], [5.522, 5.024, 4.67], [0.687, 8.067, 5.756], [0.956, 9.915, 7.24], [8.429, 10.961, 6.614], [0.91, 3.211, 3.636], [6.672, 4.451, 8.243], [9.4, 2.047, 5.7], [7.688, 9.138, 8.489], [3.17, 3.831, 4.922], [4.761, 2.665, 7.937], [4.333, 5.852, 0.189], [7.502, 0.678, 4.468], [3.774, 1.373, 1.674], [1.011, 11.221, 10.581], [9.977, 8.902, 7.246], [4.636, 3.202, 11.421], [0.1, 6.475, 7.44], [1.9, 8.139, 3.24], [7.254, 7.587, 10.711], [4.303, 4.823, 9.369], [5.589, 9.528, 9.993], [2.265, 4.34, 10.948], [2.763, 10.573, 2.676], [7.863, 10.152, 11.025], [5.782, 2.554, 3.787], [3.473, 6.286, 2.546], [1.339, 2.372, 6.122], [1.824, 1.053, 8.324], [10.35, 10.103, 0.112], [8.798, 3.171, 9.315]], "Si": [[7.133, 9.069, 10.021], [2.223, 0.427, 9.748], [4.825, 6.057, 1.696], [5.739, 1.458, 7.466], [10.847, 11.186, 10.47], [11.379, 4.506, 3.863], [3.561, 0.498, 3.004], [6.148, 4.087, 3.505], [8.907, 9.857, 0.809], [10.268, 2.557, 9.585], [4.058, 5.112, 5.372], [1.119, 4.417, 9.817], [7.907, 3.437, 7.983], [9.004, 7.674, 4.809], [4.941, 10.975, 9.748], [4.123, 1.685, 0.146], [5.059, 4.26, 8.102], [5.952, 1.093, 4.454], [8.437, 9.391, 7.069], [8.678, 5.388, 2.785], [2.043, 2.688, 4.692], [7.454, 7.233, 0.874], [11.179, 9.417, 8.19], [1.635, 9.709, 3.438], [2.355, 6.662, 3.668], [10.098, 10.271, 3.362], [8.822, 0.574, 5.4], [1.093, 2.351, 7.705], [3.869, 4.524, 10.868]]}}, "structure_relaxed_by_dft": {"cubic_cell_side_angstrom": 11.43, "positions_angstrom": {"B": [[1.153, 9.335, 6.013], [11.236, 7.152, 6.282], [9.612, 3.395, 5.892], [0.389, 6.875, 8.707]], "O": [[10.172, 1.228, 10.527], [9.055, 10.718, 2.176], [5.498, 4.653, 2.15], [10.943, 2.224, 8.13], [3.208, 6.467, 5.051], [5.607, 0.162, 8.409], [5.026, 0.095, 3.585], [2.79, 1.602, 10.668], [1.616, 3.716, 8.432], [1.007, 5.751, 3.83], [2.738, 1.374, 4.081], [3.36, 10.729, 9.517], [7.255, 2.023, 7.513], [8.847, 4.053, 6.824], [5.361, 1.066, 5.962], [8.492, 8.381, 1.358], [0.224, 8.183, 9.104], [10.221, 4.884, 2.773], [10.124, 6.813, 5.58], [7.947, 8.386, 5.855], [9.691, 8.831, 3.943], [10.018, 11.336, 4.556], [10.553, 4.125, 5.217], [5.997, 7.208, 1.637], [7.759, 4.169, 3.363], [4.38, 5.097, 6.927], [5.163, 0.571, 10.98], [0.191, 10.159, 2.847], [8.21, 5.83, 1.275], [0.801, 5.983, 9.634], [11.216, 3.636, 10.326], [1.745, 10.046, 5.02], [8.328, 6.627, 3.775], [10.501, 10.624, 8.985], [5.52, 5.027, 4.669], [0.699, 8.065, 5.756], [0.953, 9.926, 7.233], [8.426, 10.965, 6.622], [0.909, 3.207, 3.629], [6.656, 4.451, 8.245], [9.403, 2.051, 5.702], [7.691, 9.124, 8.485], [3.169, 3.836, 4.902], [4.754, 2.653, 7.96], [4.33, 5.853, 0.196], [7.499, 0.68, 4.475], [3.781, 1.384, 1.674], [1.008, 11.207, 10.56], [9.976, 8.911, 7.224], [4.642, 3.201, 11.408], [0.106, 6.465, 7.432], [1.899, 8.139, 3.234], [7.259, 7.571, 10.705], [4.282, 4.828, 9.37], [5.586, 9.509, 9.992], [2.262, 4.333, 10.964], [2.762, 10.575, 2.66], [7.855, 10.14, 11.018], [5.775, 2.556, 3.799], [3.479, 6.281, 2.558], [1.344, 2.382, 6.12], [1.822, 1.053, 8.314], [10.342, 10.094, 0.11], [8.786, 3.175, 9.318]], "Si": [[7.132, 9.053, 10.013], [2.224, 0.42, 9.734], [4.826, 6.058, 1.701], [5.736, 1.454, 7.471], [10.838, 11.178, 10.463], [11.375, 4.505, 3.862], [3.564, 0.501, 2.998], [6.147, 4.085, 3.506], [8.9, 9.85, 0.809], [10.257, 2.558, 9.586], [4.053, 5.113, 5.37], [1.121, 4.417, 9.827], [7.898, 3.443, 7.986], [8.995, 7.672, 4.802], [4.943, 10.958, 9.74], [4.127, 1.683, 0.142], [5.042, 4.254, 8.11], [5.947, 1.092, 4.457], [8.431, 9.389, 7.061], [8.674, 5.381, 2.781], [2.044, 2.689, 4.685], [7.456, 7.222, 0.875], [11.171, 9.42, 8.179], [1.636, 9.711, 3.425], [2.352, 6.663, 3.67], [10.092, 10.27, 3.36], [8.821, 0.579, 5.406], [1.092, 2.355, 7.702], [3.866, 4.524, 10.872]]}}, "run_times": ["melt and quench on the learned potential PET-MAD-S 1.6, 2 runs (102 atoms): 2,970 to 3,012 s each on 4 vCPUs (Intel Xeon).", "r²SCAN+rVV10 relaxation in VASP, 6 runs (97 to 102 atoms): 236 to 452 s each on 16 vCPUs (AMD EPYC, Intel Xeon).", "r²SCAN response to a field in VASP, 4 runs (97 to 102 atoms): 976 to 2,209 s each on 16 vCPUs (AMD EPYC).", "r²SCAN response to a field in VASP (again, by damped steps, as the Born charges had missed their sum rule), 4 runs (97 to 102 atoms): 1,609 to 3,538 s each on 16 vCPUs (AMD EPYC, Intel Xeon).", "r²SCAN+rVV10 force constants in VASP, 4 runs (97 to 102 atoms): 440 to 797 s each on 16 vCPUs (AMD EPYC, Intel Xeon).", "r²SCAN+rVV10 elastic constants in VASP, 6 runs (97 to 102 atoms): 804 to 1,221 s each on 16 vCPUs (AMD EPYC, Intel Xeon).", "HSE06 levels in VASP, 4 runs (97 to 102 atoms): 103 to 170 s each on 16 vCPUs (AMD EPYC, Intel Xeon).", "r²SCAN optical spectrum in VASP, 4 runs (97 to 102 atoms): 364 to 620 s each on 16 vCPUs (AMD EPYC).", "melt and quench on the learned potential PET-MAD-S 1.6 (with VASP's single points, to correct its pressure), 4 runs (97 to 102 atoms): 2,689 to 2,757 s each on 4 vCPUs (Intel Xeon)."]}